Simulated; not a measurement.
{"formula": "NaBr", "space_group": "Fm-3m", "property": "dielectric response", "method": {"name": "r²SCAN perturbation theory for the field, and r²SCAN+rVV10 finite displacements for the vibrations, at 0 K", "program": "dft", "known_error": "In our tests against measurements, in r²SCAN, electronic permittivities of main-group and closed-shell compounds were typically 4% too high (65 crystals), and static ones under 20 were 4% off (85, mostly measured at room temperature)."}, "notes": ["The indices and the reflectance, at normal incidence, hold well below the gap and above the vibrations, and the polarisability is by Clausius and Mossotti's relation.", "The listed frequencies are harmonic, at Γ and transverse, with each degenerate set given once. Stability away from Γ wasn't calculated.", "The remaining notes are on the crystal's structure and ground state.", "The gap of a halide in r²SCAN+rVV10 is typically 25 to 35% too narrow, by our tests."], "structure": {"cell": {"a": 5.897}, "sites": [["Na", "4a", 0, 0, 0], ["Br", "4b", 0.5, 0.5, 0.5]], "relaxed_in": "r²SCAN+rVV10", "starting_structure": "a measured one from the Crystallography Open Database"}, "values": {"static_permittivity": 5.69, "electronic_permittivity": 2.75, "ionic_permittivity": 2.94, "refractive_index": 1.66, "principal_refractive_indices": [1.657, 1.657, 1.657], "birefringence": 0.0, "reflectance_below_the_gap": 0.061, "electronic_polarisability_Å3_per_formula_unit": 4.5, "static_permittivity_tensor": [[5.69, 0, 0], [0, 5.69, 0], [0, 0, 5.69]], "electronic_permittivity_tensor": [[2.75, 0, 0], [0, 2.75, 0], [0, 0, 2.75]], "born_charges_e": [{"site": "Na", "mean": 1.1}, {"site": "Br", "mean": -1.1}], "infrared_active_frequencies_cm-1": [149], "permittivity_that_each_adds": [2.94], "other_optical_frequencies_cm-1": [], "highest_polar_longitudinal_frequency_cm-1": 214}, "measured": ["The measured highest infrared-active phonon that isn't an LO mode is 135 cm⁻¹, by far-infrared transmission, on a film (Fuller, thesis, 1965).", "The measured static permittivity is 5.78, at 4.2 K (quoted by Li, Journal of Physical and Chemical Reference Data, 1976).", "The measured electronic permittivity is 2.59 (quoted by Onishi and Fu, arXiv:2406.06783, 2024).", "The measured refractive index is 1.641, for white light, by immersion in oils, on a powder (Swanson et al., NBS Circular 539, 1954).", "A measured frequency includes anharmonicity, which a harmonic one leaves out, and a mode that the measurement doesn't see can lie higher.", "A static permittivity can change greatly with temperature where a phonon is soft.", "An index that is measured with visible or near-infrared light lies above its long-wavelength limit, and the more so the nearer the light is to the gap.", "Measured: electronic permittivity 2.6.", "Measured: electronic permittivity 2.6 (rocksalt, long-wavelength electronic).", "Measured: electronic permittivity 2.62 (NaCl structure, square of refractive index).", "Measured: refractive index 1.642 (at 589 nm).", "Measured: refractive index 1.6412 (at 589.3 nm).", "Measured: refractive index 1.616 (at 2000 nm).", "Measured: static permittivity 5.99 (bulk).", "Measured: static permittivity 5.99 (at 2 MHz).", "Measured: zone-centre LO phonon 207 cm⁻¹ (derived from TO frequency and measured dielectric constants, Lyddane-Sachs-Teller relation).", "Measured: zone-centre LO phonon 26.2 meV (300 K).", "Measured: zone-centre LO phonon 209 cm⁻¹ (infrared reflectivity oscillator fit)."], "ground_state": {"method": "r²SCAN+rVV10", "program": "dft", "energy_above_hull_meV_per_atom": 0, "magnetic_order": "none"}, "notes_on_the_results": {"notes": ["The ions' part of the static permittivity comes from the vibration at 149 cm⁻¹, whose kinetic energy is 78% Na and 22% Br.", "The structure's symmetry forbids piezoelectricity."]}, "run_times": {"this_property": ["r²SCAN+rVV10 finite-difference Γ-point phonons with their ground state (2 atoms, 6×6×6 k-mesh): 8 s on 4 vCPUs (Intel Xeon).", "r²SCAN DFPT permittivity and Born charges with their ground state (2 atoms, 6×6×6 k-mesh, further k-points of its own for the field's response): 6 s on 4 vCPUs (AMD EPYC).", "Together these used 56 vCPU-seconds."]}}